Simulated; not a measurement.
{"formula": "Ba8In8O19", "space_group": "Cm", "property": "Seebeck coefficient against doping and temperature", "of": {"carriers": "holes"}, "method": {"name": "Boltzmann equation at a constant relaxation time, on r²SCAN's bands with spin–orbit coupling", "program": "The DFT code and BoltzTraP2 26.3.1", "known_error": "In our only tests with gaps over 1 eV in r²SCAN, on three oxides and TiCoSb, whose gaps reach 2.2 eV, it fell short of all 14 measured coefficients, typically by a third. Our checks add no k-points between the lines that a note describes, so a value can occasionally be off by several times what they show, above all where many bands cross near an edge, as in a supercell."}, "notes": ["Each mass is that of one parabolic band with as many holes and the same conductivity or Seebeck coefficient.", "The values without an axis are for grains of all orientations side by side. In so low a symmetry the axes are the conductivity's principal ones, which are found anew at each doping and temperature.", "While one sign of carrier conducts, the coefficient depends on how the relaxation time changes with energy, and not on its length. The second set of values has scattering in proportion to the density of states, which in doped crystals missed measurements by more, nearly always falling short, and sometimes had the wrong sign.", "Doping only moves the Fermi level in the static crystal's bands, which is crude at 10²¹ per cm³. Phonon drag and polarons are left out, and whether the crystal can be so doped or so heated isn't calculated.", "The remaining notes are on the crystal's structure and ground state.", "The gap of an oxide of Zn, Cd, In or tetravalent Sn in r²SCAN is often half the real one."], "caution": "Some of these results are doubtful; see the notes after them.", "structure": {"cell": {"a": 8.632, "b": 16.593, "c": 8.498, "beta": 91.66}, "sites": [["Ba", "4b", 0, 0.1372, 0], ["Ba", "4b", -0.0008, 0.36, 0.5024], ["Ba", "4b", 0.0183, 0.3614, 0.9884], ["Ba", "4b", 0.0235, 0.1454, 0.4871], ["In", "2a", 0.2398, 0, 0.7801], ["In", "2a", 0.3007, 0, 0.2261], ["In", "2a", 0.7503, 0, 0.3308], ["In", "2a", 0.8013, 0, 0.6852], ["In", "4b", 0.2585, 0.2526, 0.2419], ["In", "4b", 0.2576, 0.2527, 0.7441], ["O", "2a", 0.0053, 0, 0.8278], ["O", "2a", 0.365, 0, 0.9926], ["O", "2a", 0.5077, 0, 0.3554], ["O", "4b", 0.0074, 0.2412, 0.7469], ["O", "4b", 0.008, 0.2595, 0.2471], ["O", "4b", 0.2162, 0.1133, 0.2605], ["O", "4b", 0.2198, 0.3883, 0.7602], ["O", "4b", 0.2604, 0.2583, 0.4926], ["O", "4b", 0.2619, 0.243, 0.9933], ["O", "4b", 0.275, 0.1144, 0.702], ["O", "4b", 0.2832, 0.39, 0.2181]], "relaxed_in": "r²SCAN", "starting_structure": "a calculated one from the Materials Project"}, "values": {"net_doping_per_cm3": [1e+18, 1e+19, 1e+20, 1e+21], "seebeck_coefficient_microvolt_per_K": {"300 K": [690, 492, 294, 98], "600 K": [757, 559, 361, 170], "900 K": [804, 606, 408, 216]}, "seebeck_coefficient_with_scattering_by_density_of_states_microvolt_per_K": {"300 K": [692, 495, 306, 195], "600 K": [872, 673, 477, 286], "900 K": [881, 683, 484, 274]}, "seebeck_coefficient_by_axis_microvolt_per_K": {"best conducting": {"300 K": [675, 477, 279, 99], "600 K": [756, 557, 359, 167], "900 K": [807, 609, 412, 241]}, "second": {"300 K": [697, 499, 301, 76], "600 K": [700, 501, 301, 83], "900 K": [881, 682, 482, 250]}, "third": {"300 K": [728, 530, 336, 177], "600 K": [868, 670, 473, 278], "900 K": [705, 507, 306, 86]}}, "conductivity_over_relaxation_time_1e18_per_ohm_m_s": {"300 K": [0.0033, 0.033, 0.31, 2.3], "600 K": [0.0022, 0.022, 0.22, 1.9], "900 K": [0.0022, 0.022, 0.22, 2.2]}, "conductivity_over_relaxation_time_by_axis_1e18_per_ohm_m_s": {"best conducting": {"300 K": [0.0046, 0.046, 0.44, 3.1], "600 K": [0.003, 0.03, 0.29, 2.6], "900 K": [0.0029, 0.029, 0.29, 3.0]}, "second": {"300 K": [0.0043, 0.042, 0.41, 3.0], "600 K": [0.0024, 0.024, 0.24, 1.7], "900 K": [0.002, 0.02, 0.2, 2.3]}, "third": {"300 K": [0.00096, 0.0096, 0.093, 0.77], "600 K": [0.0013, 0.013, 0.13, 1.5], "900 K": [0.0017, 0.017, 0.16, 1.2]}}, "undoped_seebeck_coefficient_microvolt_per_K": {"900 K": -982}, "undoped_seebeck_coefficient_with_scattering_by_density_of_states_microvolt_per_K": {"900 K": -1017}, "undoped_seebeck_coefficient_by_axis_microvolt_per_K": {"best conducting": {"900 K": -1045}, "second": {"900 K": -905}, "third": {"900 K": -941}}, "undoped_conductivity_over_relaxation_time_1e18_per_ohm_m_s": {"900 K": 9e-05}, "undoped_conductivity_over_relaxation_time_by_axis_1e18_per_ohm_m_s": {"best conducting": {"900 K": 0.00013}, "second": {"900 K": 7.3e-05}, "third": {"900 K": 6.6e-05}}, "undoped_carriers_of_each_sign_per_cm3": {"900 K": 2000000000000000.0}, "fermi_level_below_the_valence_band_top_eV": {"300 K": [-0.16, -0.1, -0.04, 0.04], "600 K": [-0.36, -0.24, -0.12, 0.02], "900 K": [-0.57, -0.39, -0.21, -0.01]}, "conductivity_mass_in_electron_masses": {"300 K": [8.6, 8.7, 9.0, 12], "600 K": [13, 13, 13, 15], "900 K": [13, 13, 13, 13]}, "seebeck_mass_in_electron_masses": {"300 K": [4.6, 4.6, 4.5, 3.5], "600 K": [3.8, 3.8, 3.8, 3.7], "900 K": [3.7, 3.7, 3.7, 3.7]}, "highest_power_factor_over_relaxation_time_1e10_W_per_m_K2_s": {"300 K": 3.5, "600 K": 5.6, "900 K": 10}, "doping_at_that_power_factor_per_cm3": {"300 K": 3e+20, "600 K": 1e+21, "900 K": 1e+21}, "seebeck_coefficient_at_that_power_factor_microvolt_per_K": {"300 K": 190, "600 K": 170, "900 K": 216}, "gap_of_these_bands_eV": 1.86}, "ground_state": {"method": "r²SCAN", "program": "dft", "energy_above_hull_meV_per_atom": 15, "magnetic_order": "none"}, "notes_on_the_results": {"notes": ["The holes are so heavy that they may hop rather than move in bands, which the calculation assumes.", "The bands have a gap of 1.86 eV, against a gap of 1.86 eV without spin–orbit coupling.", "Within 0.3 eV of their top, the valence bands have maxima at the zone-boundary point k = (0, 1, 0) (one valley), at the zone-boundary point k = (0, 0, 0.5) (one valley, 0.03 eV lower) and at the zone-boundary point k = (0, 1, 0) (one valley, 0.11 eV lower). Here k is in the reciprocal axes of the conventional cell. Valleys with a barrier of under 15 meV between them count as one. Where two bands cross, the interpolation can make the crossing look like a valley.", "The sums count the calculated bands' states within 1.2 eV of the band edges, with BoltzTraP2's limit on the Fermi function's argument (fd._FD_XMAX) set to 60. For the second set, our script finds the mean squared velocity at each energy in bins of 0.005 meV, on up to eight randomly shifted k-meshes.", "BoltzTraP2 interpolated the bands from 364 k-points that symmetry leaves distinct, and misses further points near the edges by about 1 meV. The crystal's lattice planes lie up to 8.5 Å apart, so each k-point near a band edge was put on a line of 12 across the zone, at right angles to those planes. As a check, the sums were repeated with lines of half as many, and with a Fourier series that is smoother from one line to the next, each time with other random shifts. That changes the given tables of Seebeck coefficients and conductivities by 2% or less, with a coefficient's size taken as at least 86 μV/K and at most 500.", "The undoped values hang on the gap, and the coefficient above all on the assumption that electrons and holes have the same relaxation time. At 900 K they hold only for a perfect crystal, since a real one's defects can outnumber so few carriers. At 300 and 600 K so few carriers cross the gap that they aren't given.", "The highest power factor is sought among the dopings of 10¹⁷ to 10²¹ per cm³ that give the coefficient the carriers' own sign, and leave the Fermi level within 0.5 eV of the gap. At 600 and 900 K it is still rising at one of those limits."]}, "run_times": {"this_property": ["r²SCAN+SOC single point with band energies, 3 runs (35 atoms, 16 k-points): from 2.1 min (bands at 14 k-points) to 4.0 min (bands at 113 k-points) on 16 vCPUs (Intel Xeon), summing to 8.2 min.", "r²SCAN+SOC single point with band energies, 2 runs (35 atoms, 16 k-points): 10 min (bands at 127 k-points) and 12 min (bands at 128 k-points) on 16 vCPUs (Intel Xeon).", "BoltzTraP2, band interpolation and Boltzmann transport, 3 runs (35 atoms, 32 bands): from 9 s (223 irreducible k-points) to 12 s (364 irreducible k-points) on 4 vCPUs (AMD EPYC), summing to 31 s.", "BoltzTraP2, band interpolation and search for valleys (35 atoms, 32 bands, 115 irreducible k-points): 2 s on 4 vCPUs (Intel Xeon).", "Together these used 8.0 vCPU-hours."]}}